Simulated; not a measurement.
{"series": "Knocking Si, kicked with any ligands of its own, off Si(111), with one H on each top Si atom, along the normal, after a modification (2 in the cell, or 1.7 per nm²)", "what_changes": "the modifier, and with it the site", "about": "These values are gathered from the members' own records, and the series may have further members that aren't given here. A pair of members is compared in the methods that have both. The methods disagree on it if two put it in opposite orders, each by more than any stated margin, and it's otherwise too close to tell if one is within that margin. Signs are counted likewise. A percentage is null where the mean size is within the margin. Agreement between methods doesn't show that they're right.", "quantities": [{"quantity": "the least kick that takes it off, in eV", "methods_and_checks": ["Molecular dynamics in r²SCAN in VASP, on few k-points, with each threshold found to within 3%. Where surfaces are compared, each has one site, chosen for its few bonds to the host, and beside a foreign atom if any is. It needn't be the easiest site. A group's atoms all get the same velocity, and the threshold for a recoil of just one of them could be quite different. A sample was searched again in other functionals. Three thresholds in r²SCAN were checked against electron-beam damage. A threshold's largest part is the energy to free an atom, which was checked by 24 elements' cohesive energies, without zero-point or spin–orbit terms. In r²SCAN those are a mean of 0.36 eV (6%) off, and the differences between elements 0.51 eV (25%), of which 94% have the right sign. The three thresholds meet the marks that were set beforehand, but those differences miss theirs, of 20%, so a comparison between elemental solids is rough."], "members": [{"member": "added H: SiH from atom 48, with 3 bonds to Si", "r²SCAN": 9.64}, {"member": "added HCl: SiH₂ from atom 48, with 2 bonds to Si", "r²SCAN": 6.35}, {"member": "added HF: SiHF₂ from atom 59, with 1 bond to Si", "r²SCAN": 4.28}]}, {"quantity": "the frozen removal energy, in eV", "methods_and_checks": ["In VASP, on few k-points. The energy to take the kicked atoms far away with every atom frozen, theirs and the slab's, as single points on the r²SCAN structure. The slab and the free atoms are each neutral, and each the lowest that a few starting spins led to. The other methods start from r²SCAN's electronic states, and only rVV10 has long-range dispersion. Nothing relaxes, so it's more than a desorption energy. It can't be measured."], "members": [{"member": "added H: SiH from atom 48, with 3 bonds to Si", "r²SCAN": 7.24, "r²SCAN+rVV10": 7.39, "PBEsol": 7.14, "RPBE": 6.4, "HSE06": 7.42}, {"member": "added HCl: SiH₂ from atom 48, with 2 bonds to Si", "r²SCAN": 5.0, "r²SCAN+rVV10": 5.07, "PBEsol": 5.11, "RPBE": 4.34, "HSE06": 4.96}, {"member": "added HF: SiHF₂ from atom 59, with 1 bond to Si", "r²SCAN": 2.98, "r²SCAN+rVV10": 3.15, "PBEsol": 3.06, "RPBE": 2.6, "HSE06": 2.96}], "agreement": {"margin": 0.1, "all methods": {"on_each_member's_sign": {"agree": 3, "disagree": 0}, "on_each_pair's_order": {"agree": 3, "disagree": 0}}, "r²SCAN+rVV10 against r²SCAN": {"on_each_member's_sign": {"agree": 3, "disagree": 0}, "on_each_pair's_order": {"agree": 3, "disagree": 0}, "mean_difference": 0.13, "mean_absolute_difference_as_percent_of_the_mean_size": 2.6, "mean_absolute_difference_in_changes_between_members_as_percent_of_their_mean_size": 2.3}, "PBEsol against r²SCAN": {"on_each_member's_sign": {"agree": 3, "disagree": 0}, "on_each_pair's_order": {"agree": 3, "disagree": 0}, "mean_difference": 0.03, "mean_absolute_difference_as_percent_of_the_mean_size": 1.9, "mean_absolute_difference_in_changes_between_members_as_percent_of_their_mean_size": 4.9}, "RPBE against r²SCAN": {"on_each_member's_sign": {"agree": 3, "disagree": 0}, "on_each_pair's_order": {"agree": 3, "disagree": 0}, "mean_difference": -0.627, "mean_absolute_difference_as_percent_of_the_mean_size": 12.4, "mean_absolute_difference_in_changes_between_members_as_percent_of_their_mean_size": 10.8}, "HSE06 against r²SCAN": {"on_each_member's_sign": {"agree": 3, "disagree": 0}, "on_each_pair's_order": {"agree": 3, "disagree": 0}, "mean_difference": 0.04, "mean_absolute_difference_as_percent_of_the_mean_size": 1.6, "mean_absolute_difference_in_changes_between_members_as_percent_of_their_mean_size": 5.2}}}]}